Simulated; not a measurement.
{"subject": "a clean grain boundary", "material": "Ti (hcp)", "boundary": "(10-12)[1-210] symmetric tilt boundary", "method": "Plane-wave PAW DFT in our DFT code, at 0 K, without vibrations or spin–orbit coupling. The cell is a periodic bicrystal of 32 atoms, with two equivalent boundaries about 14 Å apart. r²SCAN relaxed its atoms (to 0.01 eV/Å, from a shaken start in place of the program's test for saddles) and its third vector, with the other two held at r²SCAN's bulk lattice. The boundary's energy is the bicrystal's excess over the perfect crystal, on the same k-points in the plane. The work of separation is the energy to part one boundary into two faces in the same repeat, so it has no plastic work and no larger reconstruction. The faces are as the cut leaves them, and may keep part of the boundary. r²SCAN relaxed the faces on a coarser mesh, and their energy is on the bicrystal's. The values in PBEsol and RPBE are single points on r²SCAN's structures, scaled evenly to each method's own bulk volume. The bicrystal's mesh has 176 k-points, a Gaussian smearing of 0.15 eV is extrapolated to none, and the smooth cutoff's middle is 450 eV in r²SCAN, 450 eV in PBEsol and 450 eV in RPBE. The search for lower electronic states was on for these energies.", "search": "Potentials only proposed the structures. 16,466 trials, many with annealing, varied the grains' slide and the boundary's number of atoms, in repeats of up to 4 coincidence cells. Most ran on the learned potential NEP89, and the learned potential PET-MAD ranked the best. The first two searches, which were independent, did not end on the same energy. r²SCAN relaxed 2 candidates, and this is the lowest that ended soundly, or the simplest within 0.003 J/m² plus 0.7% of it. The cut is the weakest that the potential found among 14 flat and wavy ones, with the two weakest compared in r²SCAN.", "lab_check": "This sort missed its lab check, of clean boundaries in metals. The median of three of our higher-energy boundaries stood for a polycrystal. The energies were measured hot, and ours are at 0 K. Works of separation are unchecked.", "our_tests": "These are of samples from all our crystals. Of 62 boundaries searched again, about three times as long and from other seeds, 4 fell by 3 to 5% in energy and no other by over 1%. In 30, grains 1.7 times as thick changed the energy by 1.3% on average (at most 6.5%), and the excess volume by 0.03 Å (10% of its mean). Relaxing 13 again, with no symmetry and the program's own tolerances and test for saddles, left 12 within 0.5%, while one grain of the other transformed. On six, VASP's r²SCAN was within 3% of our DFT code's in the work of separation, and in the energy within 4%, or 0.003 J/m² for a twin of 0.02.", "doubts": ["In our r²SCAN single points the ω phase lies about 15 meV an atom below hcp, so an ω-like core would be favoured."], "geometry": {"relation": "The upper grain is the lower one turned by 180° about the boundary's normal.", "disorientation_deg": 85, "lower_grain's_directions": {"x": "[1-210]", "y": "[10-1-1]"}, "r²SCAN_lattice_constants_A": [2.936, 2.936, 4.638], "in_series": ["symmetric tilt about [1-210], at 85° (the tilt angle, which is 0° on (0001))", "twins by 180° about the boundary's normal"]}, "boundary_energy_J_m2": {"r²SCAN": 0.379, "PBEsol": 0.339, "RPBE": 0.332}, "work_of_separation_J_m2": {"r²SCAN": 3.67, "PBEsol": 4.1, "RPBE": 3.34}, "agreement": "The methods agree on the sign of the boundary's energy, and span 12% of r²SCAN's value. The methods agree on the sign of the work of separation, and span 21% of r²SCAN's value.", "r²SCAN_form": {"about": "A bond joins atoms within 3.52 Å. An atom is disturbed if its nearest shells, of twelve or more atoms, lie, as a root mean square, over a tenth of the shortest bond from their places in either grain. A hole's radius is the distance from its middle to the nearest nucleus. Counts are for one boundary.", "excess_volume_A3_per_A2": -0.05, "repeat_in_coincidence_cells": 1, "repeat's_area_A2": 20.2, "the_boundary's_plane_is": "a mirror", "disturbed_atoms_per_nm2": 9.9, "net_bonds_missing_per_nm2": 0.0, "bonds_cut_in_separation_per_nm2": 49.5, "shortest_distances_A": {"bicrystal": {"Ti–Ti": 2.76}, "bulk": {"Ti–Ti": 2.87}}, "roomiest_hole's_radius_A": {"bicrystal": 2.04, "bulk": 2.05}}, "r²SCAN_sites": {"about": "The 6 most disturbed of the boundary's unlike sites, and then the bulk's.", "columns": ["element", "height_over_the_boundary_A", "in_each_repeat", "bonds", "shortest_bond_A", "mean_bond_A", "voronoi_volume_A3"], "rows": [["Ti", 0.0, 1, 11, 2.76, 2.82, 16.3], ["Ti", 0.0, 1, 13, 2.83, 2.98, 18.1], ["Ti", 1.41, 2, 12, 2.82, 2.9, 17.2], ["Ti", 2.02, 2, 12, 2.76, 2.91, 17.2], ["Ti", 3.18, 2, 12, 2.82, 2.9, 17.0], ["Ti", 3.63, 2, 12, 2.85, 2.91, 17.5], ["Ti", "bulk", null, 12, 2.87, 2.9, 17.3]]}, "r²SCAN_structure": {"about": "The relaxed bicrystal, in Cartesian Å. One boundary lies at z = 13.65, and the other at about 0.", "cell": [[2.936, 0.0, 0.0], [0.0, 6.883, 0.0], [0.0, 0.0, 27.309]], "atoms": ["Ti 0.00 5.01 0.00", "Ti 0.00 0.95 0.00", "Ti 1.47 2.91 1.41", "Ti 1.47 6.66 2.02", "Ti 0.00 4.56 3.18", "Ti 0.00 1.74 3.63", "Ti 1.47 6.47 4.83", "Ti 1.47 3.57 5.41", "Ti 0.00 1.41 6.56", "Ti 0.00 5.47 7.09", "Ti 1.47 3.31 8.24", "Ti 1.47 0.41 8.83", "Ti 0.00 5.14 10.03", "Ti 0.00 2.33 10.48", "Ti 1.47 0.22 11.63", "Ti 1.47 3.98 12.25", "Ti 0.00 1.88 13.65", "Ti 0.00 5.93 13.65", "Ti 1.47 3.98 15.06", "Ti 1.47 0.22 15.68", "Ti 0.00 2.33 16.83", "Ti 0.00 5.14 17.28", "Ti 1.47 0.41 18.48", "Ti 1.47 3.31 19.07", "Ti 0.00 5.47 20.22", "Ti 0.00 1.41 20.74", "Ti 1.47 3.57 21.90", "Ti 1.47 6.47 22.48", "Ti 0.00 1.74 23.68", "Ti 0.00 4.56 24.13", "Ti 1.47 6.66 25.29", "Ti 1.47 2.91 25.90"]}, "notes_on_the_results": {"doubts": ["In r²SCAN, PBEsol and RPBE the cleaved cell is spin-polarised."]}, "run_times": ["search for the boundary's low forms, on the learned potential NEP89 (in LAMMPS) and the learned potential PET-MAD, 5 runs: 407 to 1,524 s each on 16 vCPUs (AMD EPYC).", "r²SCAN relaxation of the bulk, in our DFT code (2 atoms): 21 s on 16 vCPUs (AMD EPYC).", "r²SCAN relaxation of one form of the boundary, with single points of it and of the perfect crystal, in our DFT code, 2 runs (32 atoms): 124 to 136 s each on 8 vCPUs (AMD EPYC).", "search for the boundary's lowest vacancy and self-interstitial, on the search's potentials (128 atoms): 85 s on 16 vCPUs (AMD EPYC).", "r²SCAN relaxation of the boundary's supercell, in our DFT code, 2 runs (128 atoms): 26 to 148 s each on 16 vCPUs (AMD EPYC).", "search for the weakest cut, on the learned potential PET-MAD (32 atoms): 36 s on 16 vCPUs (AMD EPYC).", "r²SCAN relaxation and single point of the cleaved cell, in our DFT code, 2 runs (32 atoms): 1,007 to 1,252 s each on 16 vCPUs (AMD EPYC).", "r²SCAN single points of the bicrystal and the perfect crystal, in our DFT code (32 atoms): 363 s on 16 vCPUs (AMD EPYC).", "PBEsol relaxation of the bulk, in our DFT code (2 atoms): 16 s on 16 vCPUs (AMD EPYC).", "PBEsol single points of the bicrystal and the perfect crystal, in our DFT code (32 atoms): 133 s on 8 vCPUs (AMD EPYC).", "PBEsol single point of the cleaved cell, in our DFT code (32 atoms): 291 s on 16 vCPUs (AMD EPYC).", "RPBE relaxation of the bulk, in our DFT code (2 atoms): 20 s on 16 vCPUs (AMD EPYC).", "RPBE single points of the bicrystal and the perfect crystal, in our DFT code (32 atoms): 135 s on 8 vCPUs (AMD EPYC).", "RPBE single point of the cleaved cell, in our DFT code (32 atoms): 256 s on 16 vCPUs (AMD EPYC)."]}